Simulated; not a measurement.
{"formula": "NbWPt14", "space_group": "P4/mmm", "property": "optical response and colour of a metal", "method": {"name": "r²SCAN", "program": "dft", "known_error": "In our tests on 21 metals, its reflectance near 633 nm missed the measured one by 4 percentage points in the median, but by 19 to 28 in copper, TiN and AuAl₂, and in an earlier test by 38 in VN."}, "notes": ["The spectrum is that of independent particles, without local fields or spin–orbit coupling. The free electrons' damping isn't calculated, but taken as 0.1 eV. The transitions between bands are smeared by 0.1 eV, and their lifetimes, which would smooth peaks and dips, are left out.", "A reflectance is a flat surface's at normal incidence, and the colour is that of its mirror reflection in daylight. They and ε are means over polarisations. The film is free-standing and has that mean ε, and the sunlight is AM1.5G. The sphere is far smaller than the wavelength, and a value for a range is a mean over photon energy.", "The lowest plasmon is taken as the first energy at which ε₁ rises through zero with an ε₂ under 2, or under 5 if that zero is sharp."], "structure": {"cell": {"a": 5.575, "c": 7.919}, "sites": [["Nb", "1a", 0, 0, 0], ["W", "1c", 0.5, 0.5, 0], ["Pt", "1b", 0, 0, 0.5], ["Pt", "1d", 0.5, 0.5, 0.5], ["Pt", "2e", 0, 0.5, 0.5], ["Pt", "2f", 0, 0.5, 0], ["Pt", "8r", 0.2514, 0.2514, 0.241]], "relaxed_in": "r²SCAN", "starting_structure": "a calculated one from the Alexandria database"}, "values": {"unscreened_plasma_energy_of_free_electrons_eV": 4.61, "least_unscreened_plasma_energy_over_polarisations_eV": 3.1, "polarisation_of_plasmon_and_onset": "across c", "lowest_plasmon_eV": null, "interband_onset_eV": null, "reflectance_percent": {"450 nm": 66, "550 nm": 68, "633 nm": 72, "650 nm": 72}, "permittivity_at_633_nm": {"ε1": -17, "ε2": 36}, "interband_ε2": {"0.5 eV": 88, "0.75 eV": 72, "1 eV": 66, "1.25 eV": 80, "1.5 eV": 62, "2 eV": 35, "3 eV": 19, "5 eV": 6.3}, "plasmonic_quality_−ε1/ε2_at_633_nm": 0.47, "colour_CIELAB": {"L*": 86, "a*": 1, "b*": 2, "C*": 2}, "sunlight_absorbed_by_an_opaque_piece_percent": 29, "daylight_through_a_10_nm_film_percent": 12, "width_of_hyperbolic_range_eV": 0.0, "absorption_of_a_small_sphere_in_water_um2_per_um3": {"400 to 700 nm": 9.5, "700 to 1350 nm": 2.2}, "mean_interband_ε2_from_800_to_2500_nm": 73}, "ground_state": {"method": "r²SCAN", "program": "dft", "energy_above_hull_meV_per_atom": 41, "magnetic_order": "none"}, "notes_on_the_results": {"notes": ["The free electrons' plasma energy is 4.61 eV (5.2 across c and 3.1 along c). The plasmon is given for light polarised across c, where the crystal conducts best. That polarisation's ε₁ first rises through zero at 6.90 eV, but with an ε₂ of 4.0 that is too damped to count as a plasmon. With such a loss a zero counts only if its width is under a fifth of its energy, and this one's width is 4.16 eV. That polarisation has no plasmon up to 24 eV.", "Up to 8 eV, the mean ε₂ of the transitions between bands has a local peak of 80 at 1.2 eV. For light polarised across c, the ε₂ of the transitions between bands is already over 1 at 0.3 eV, the lowest energy that is looked at, so no onset is given.", "At 633 nm, depending on the polarisation, it reflects 70% across c and 74% along c, a contrast of 3 points by the unrounded values.", "The absorption of a small sphere of it in water has no strong, clear peak between 0.5 and 5 eV, but rises to 80 μm² per μm³ by 5 eV. The sphere's plasmon needs ε₁ near −3.5 and a small ε₂.", "From 0.34 eV to 1.38 eV, ε₁ is negative for one polarisation and positive for another. But to count as hyperbolic it has to be larger in size than ε₂ in both, and no such range is 0.05 eV wide. Within that stretch it comes nearest at 0.49 eV, where ε is −59 + 120i across c and 38 + 76i along c."]}, "run_times": {"this_property": ["r²SCAN single point with independent-particle optics (16 atoms, 256 k-points, 297 bands, k·p interpolation between the k-points): 4.9 min on 4 vCPUs (Intel Xeon)."]}}